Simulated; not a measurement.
{"formula": "ThC", "space_group": "Fm-3m", "property": "relaxed structure and ground state", "method": {"name": "PBEsol", "program": "VASP 6.6.1", "in_general": "The crystal is relaxed with density functional theory in VASP, a plane-wave PAW code, using PBEsol, a GGA functional, with spin. DFT starts from a learned potential's guess (PET-MAD or PET-OMat) where that lies near the starting structure, and from the starting structure too where the guess goes far. A few collinear magnetic orders are tried wherever a moment survives, and the relaxation keeps the starting symmetry unless such an order lowers it. All this is at 0 K, for perfectly ordered crystals, without zero-point energy, spin–orbit coupling, a Hubbard U or long-range dispersion forces. VASP gives the energies, forces and stresses, and our own optimiser moves the atoms and the cell, with the stress corrected for the finite cutoff."}, "notes": ["Thorium has no stable isotope, so this crystal is radioactive."], "values": {"volume_Å3_per_atom": 18.59, "density_g_per_cm3": 10.9, "formation_energy_eV_per_atom": -0.275, "band_gap_eV": 0.0, "magnetic_order": "none"}, "structure": {"cell": {"a": 5.298}, "sites": [["Th", "4a", 0, 0, 0], ["C", "4b", 0.5, 0.5, 0.5]], "relaxed_in": "PBEsol", "starting_structure": "a calculated one from the Materials Project", "before_relaxation": {"space_group": "Fm-3m", "cell": {"a": 5.363}, "sites": [["Th", "4a", 0, 0, 0], ["C", "4b", 0.5, 0.5, 0.5]]}}, "notes_on_the_results": {"notes": ["Relaxed ThC: space group Fm-3m, 2 atoms in the primitive cell, 18.59 Å³ per atom, 10.90 g/cm³", "Neighbours: Th has 6 C at 2.65 Å and 12 Th at 3.75 Å [ThC₆ octahedron]. C has 6 Th at 2.65 Å.", "Formation energy: −0.275 eV per atom, from fcc Th (space group Fm-3m) and graphite (space group P6_3/mmc).", "Magnetism: no moments. No lower state came from starting with parallel spins.", "Band gap (PBEsol): none, so it is a metal. The density of states at the Fermi level, averaged over about 0.1 eV, is 0.53 per eV per atom."]}, "run_times": {"this_calculation": ["VASP, PBEsol single point, 3 runs (2 atoms, light settings): from 7 s (1,024 k-points) to 11 s (1,024 k-points, spin-polarised) on 16 vCPUs (AMD EPYC), summing to 28 s.", "The learned potential PET-OMat, finite-difference Hessian to precondition DFT's relaxation, 2 runs (2 atoms): 9 to 11 s each on 4 vCPUs (AMD EPYC).", "VASP, PBEsol relaxation, 2 runs (2 atoms, 3 steps): 15 s (11×11×11 k-mesh) and 29 s (14×14×14 k-mesh) on 16 vCPUs.", "VASP, PBEsol single point with band energies (2 atoms, 11×11×11 k-mesh, bands at 108 k-points): 14 s on 16 vCPUs (AMD EPYC).", "Together these used 24 vCPU-minutes."]}}